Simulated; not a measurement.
{"property": "core-level binding energies and their shifts (XPS)", "surface": "hydroxylated monoclinic HfO₂(001), with 7.6 bridging OH per nm²", "species": "HF (hydrogen fluoride), after a reaction on the surface. It is split into F (bonded to the surface's Hf) and H (bonded to the surface's O). Within the adsorbate 1 F–H bond opened.", "structure_from": "r²SCAN+rVV10 in our DFT code relaxed it, after a search with a learned potential. That search was for the whole adsorbate and met this product on the way, so other products may lie lower, and the barrier to it wasn't calculated. In that functional it lies at -1.67 eV from the clean slab and the free adsorbate.", "series": ["Core levels of the products of the adsorption of the hydrides of C, N, O and F on hydroxylated monoclinic HfO₂(001), with 7.6 bridging OH per nm², changing the element", "Core levels of the products of the adsorption of the hydrogen halides on hydroxylated monoclinic HfO₂(001), with 7.6 bridging OH per nm², changing the halogen", "Core levels of the products of the adsorption of fluorinating gases on hydroxylated monoclinic HfO₂(001), with 7.6 bridging OH per nm², changing the gas", "Core levels of the products of the adsorption of HF on hydroxylated HfO₂, changing its form and face", "Core levels of the products of the adsorption of HF on monoclinic HfO₂(001), changing how the surface is ended"], "slab": "The slab was cut from the bulk crystal, with 4 trilayers, of which the lowest is held. Water was split on it, at places that were sought with the learned potential PET-MAD and ranked in r²SCAN+rVV10. Its back has the same ending, which is held too. Here its cell has 17 H, 72 O, 32 Hf and F in all, on 1.06 nm², which makes 0.95 of the added species per nm².", "definition": "A binding energy is the energy that takes one electron out of that atom's core shell, with the other electrons relaxed and the nuclei held, as in the main line of an X-ray photoelectron spectrum (XPS). It counts from the clean face's vacuum level, with the substrate's own lines held where they are on the clean face, as spectra are aligned in practice. A measured spectrum counts from the sample's Fermi level, and so lies several eV lower, so it's the distances between the lines here, the substrate's included, that compare with one. A shift is this line less the other, so that a positive one is a higher binding energy. Its initial-state part is the change in the depth of the shell's Kohn–Sham level without a hole, and its final-state part is the rest, which is negative where the hole is better screened. Satellites, multiplets and vibrations are left out.", "method": "Plane-wave PAW DFT in VASP 6.6.1, in r²SCAN, HSE06 and PBEsol, all on that one structure, with a cutoff of 450 eV, real-space projectors, Gaussian smearing of 0.05 eV, the Γ point, and the Coulomb kernel cut off across the vacuum. The PAW files are H, O, Hf_sv_GW and F. Each energy is the difference of two self-consistent total energies, with and without the hole (ΔSCF). The hole is spherical and has no spin, and the rest of the core is frozen. The runs have no spin. The electron leaves the slab. Our own classical correction turns the thin slab, with a hole in every cell, into a thick solid with one hole. It treats the hole as a charge in a layered dielectric (after Komsa and Pasquarello, Phys. Rev. Lett. 110, 095505, 2013), whose permittivity is the slab's own answer to a field in r²SCAN. With a hole the bands' fillings are held, with few or no empty bands, so VASP's warnings of too few bands and of their order are expected. The energy is minimised until a step gains under 3 meV, or for at most 16 steps (twice, if those still gain over 30), in PBEsol from the ground state's orbitals, and then in each other functional from the last one's. That aims at the state which grows out of the ground state, though where the hole pulls an empty level down, electrons can drift into it. Charges are Bader's, from critic2, and count the hole's own. They're only a rough guide to a shift, since a hole makes its atom's basin swell, and the border between two atoms of one element moves easily. So a species' gain of Bader electrons overstates what the hole draws from the slab, most of all where its atom is bonded to the surface. A bond here is a distance within about 0.4 Å of the sum of two covalent radii.", "scale": "The calculation gives only differences, so each functional is made to match one measured line of each element, which no shift depends on: F 1s at 694.31 eV in HF gas (as given by Beach, 1985); Hf 4f7/2 at 14.2 eV from the Fermi level in hafnium (as given by the X-Ray Data Booklet), with HSE06 made to match r²SCAN on HfCl4 gas instead; O 1s at 539.9 eV in H2O gas (as given by Ozaki et al., 2016). ", "known_errors": "Our lab check was on OH, water and small molecules on oxides, half of them on TiO₂. r²SCAN missed 14 measured shifts between two lines of one element in one sample by 0.30 eV on average, or 11% of their mean size (HSE06 by 0.31 eV and PBEsol by 0.29 eV), and by 1.1 at most, and had the right sign in 14 of the 14 of 0.2 eV or more. It missed 4 distances between lines of unlike elements by 0.34 eV on average, or 0.16% (HSE06 by 0.26 eV and PBEsol by 0.53 eV), and by 0.5 at most. That met our own marks. It had no case like this one, with such a species on this sort of substrate, so these values' errors may be larger. A transition metal's own line in a compound is less sure: r²SCAN missed 6 measured shifts of Ti, Cr, Fe and Co between gases by 0.45 eV on average, or 18% (HSE06 by 0.30 eV). The scale of Hf is set in a metallic crystal, and carries over to other materials less well. On such scales r²SCAN's binding energies of gases were off from measurements by -0.1 to +0.1 eV for Sn, -1.2 to -0.3 eV for Ti, -1.1 to -0.3 eV for Cr, +0.3 to +0.4 eV for Fe and +0.2 to +0.9 eV for Co (at most 0.3%), and no other element was tested. A distance between such a line and another element's has that error too, and shifts between like compounds should be surer. On the molecules by which we chose the PAW files, r²SCAN's shifts differed on average from those of all-electron PySCF, whose whole core relaxes, by 0.03 eV for F (3%; 8 molecules; 0.01 eV in the final-state part alone), 0.04 eV for Hf (2%; 3 molecules; 0.25 eV in the final-state part alone) and 0.03 eV for O (2%; 8 molecules; 0.05 eV in the final-state part alone). In tests on a few insulators and semiconductors, a line moved by 0.03 eV on average and 0.16 at most with the holes twice as far apart, at the same coverage (21 holes, in PBEsol); by 0.03 eV on average and 0.10 at most with a thicker slab (9 holes, in PBEsol); by 0.01 eV on average and 0.08 at most with a finer k-mesh (15 holes, in PBEsol); by 0.03 eV on average and 0.13 at most with a cutoff of 600 eV and exact projectors (9 holes, in r²SCAN). Between our thin slabs of one compound, the distance of the substrate's own lines from each other varies by up to about 0.4 eV (0.7 in SrTiO₃). No shift of a surface species from a free molecule was checked against measurements, and such a one also has the error of the face's vacuum level. The lines are for this coverage, and include the field of the species in the other cells. In three PBEsol tests outside metals, a quarter of the coverage moved a line by 0.14 to 0.37 eV, or 14 to 27% of the species' change to the vacuum level. A line also depends on its structure: bonds 0.02 Å shorter moved one molecule's Hf 4f by 0.22 eV.", "substrate": {"about": "Its own lines are of a hole on one atom near the clean slab's middle, which is only 5 Å under its outermost atoms, moved by their initial-state shifts to the mean of that element's atoms there.", "binding_energy_eV": {"Hf 4f7/2": {"r²SCAN": 21.39, "HSE06": 21.39, "PBEsol": 21.0}, "O 1s": {"r²SCAN": 535.3, "HSE06": 535.31, "PBEsol": 535.4}}, "standard_deviation_of_those_atoms'_levels_in_r²SCAN_eV": {"Hf": 0.03, "O": 0.16}, "electronic_permittivity_in_the_slab's_middle_in_r²SCAN": 4.3, "change_of_the_vacuum_level_from_the_clean_face's_in_r²SCAN_eV": 0.01}, "lines": [{"line": "F 1s", "atom": "F1", "which_is": "F, bonded to Hf of the surface", "atoms_like_it_with_itself": 1, "bond_lengths_ang": {"surface Hf": [1.99]}, "height_over_the_clean_face's_outermost_heavy_atom_ang": 0.7, "binding_energy_eV": {"r²SCAN": 689.0, "HSE06": 688.95, "PBEsol": 689.05}, "shifts": [{"from": "free HF's F bonded to H", "eV": {"r²SCAN": -5.31, "HSE06": -5.36, "PBEsol": -5.26}, "initial-state_part_in_r²SCAN_eV": -1.72, "final-state_part_in_r²SCAN_eV": -3.59}], "in_r²SCAN": {"bader_charge_without_and_with_the_hole_e": [-0.75, 0.01], "species'_gain_of_bader_electrons_with_the_hole": 0.24, "correction_for_the_hole's_images_already_included_eV": 3.13}}, {"line": "Hf 4f7/2", "atom": "Hf2", "which_is": "surface Hf bonded to 6 O, and to F of the species", "atoms_like_it_with_itself": 1, "bond_lengths_ang": {"O": [2.06, 2.11, 2.15, 2.16, 2.19, 2.27], "species F": [1.99]}, "height_over_the_clean_face's_outermost_heavy_atom_ang": -1.0, "binding_energy_eV": {"r²SCAN": 21.82, "HSE06": 21.84, "PBEsol": 21.41}, "shifts": [{"from": "the substrate's own line", "eV": {"r²SCAN": 0.43, "HSE06": 0.46, "PBEsol": 0.41}, "initial-state_part_in_r²SCAN_eV": 0.08, "final-state_part_in_r²SCAN_eV": 0.35}], "in_r²SCAN": {"bader_charge_without_and_with_the_hole_e": [2.7, 2.87], "correction_for_the_hole's_images_already_included_eV": 2.91}}, {"line": "O 1s", "atom": "O3", "which_is": "surface O bonded to H and 2 Hf", "atoms_like_it_with_itself": 1, "bond_lengths_ang": {"H": [0.96], "Hf": [2.14, 2.19]}, "hydrogen_bonds": ["accepted from O, 1.77 Å from the H"], "height_over_the_clean_face's_outermost_heavy_atom_ang": -0.2, "binding_energy_eV": {"r²SCAN": 537.21, "HSE06": 537.23, "PBEsol": 537.21}, "shifts": [{"from": "the substrate's own line", "eV": {"r²SCAN": 1.9, "HSE06": 1.91, "PBEsol": 1.81}, "initial-state_part_in_r²SCAN_eV": 0.78, "final-state_part_in_r²SCAN_eV": 1.12}], "in_r²SCAN": {"bader_charge_without_and_with_the_hole_e": [-1.33, -0.85], "correction_for_the_hole's_images_already_included_eV": 3.01}}], "agreement_of_the_functionals": {"shifts_whose_sign_they_agree_on": 3, "shifts_whose_sign_they_disagree_on": 0, "their_mean_span": "0.09 eV, or 3% of the shifts' mean size"}, "clean_face's_top_atoms'_binding_energies_in_r²SCAN_eV": ["O bonded to H and 2 Hf, 0.0 Å deep: 536.45", "Hf bonded to 6 O, 1.2 Å deep: 21.38", "Hf bonded to 7 O, 1.5 Å deep: 21.54", "O bonded to 2 Hf, 0.3 Å deep: 534.67", "O bonded to 3 Hf, 1.7 Å deep: 535.20", "O bonded to 4 Hf, 2.8 Å deep: 535.68", "O bonded to H and 2 Hf, 0.7 Å deep: 536.60"], "structure": {"about": "In Å, with z along the outward normal. The atoms with lines are numbered, and the rest of the species and the slab's nearest atoms follow.", "cell_ang": [[10.179, 0.0, 0.0], [0.0, 10.368, 0.0], [0.0, 0.0, 22.0]], "atoms": ["F1 0.00 0.00 0.00", "Hf2 -0.56 -0.70 -1.77", "O3 -2.33 0.27 -0.94", "H -2.06 0.46 -0.03", "H -3.35 -1.17 -0.99", "O 0.63 0.80 -2.52", "O 1.22 -1.82 -1.51", "Hf -2.78 1.87 -2.28", "O -1.52 -2.32 -0.72", "O -1.16 -2.18 -3.24", "O -1.69 0.34 -3.44", "H 1.71 -1.34 -0.82", "H -0.72 2.18 -0.44", "O -1.40 2.75 -0.82", "O -3.95 -1.80 -1.44", "O -4.49 0.81 -2.51", "H -1.12 -2.86 -0.04", "O 3.15 0.37 -1.02", "Hf -0.09 1.43 -4.44", "Hf -2.68 -3.39 -2.20", "Hf -2.30 -1.18 -4.86", "O -3.86 3.47 -1.39"]}, "run_times": ["the ground state of a slab in VASP, in PBEsol and then r²SCAN and then HSE06, with its answer to a field (122 atoms): 1,922 s on 16 vCPUs (AMD EPYC).", "a core hole of a slab in VASP, in PBEsol and then r²SCAN and then HSE06, 3 runs (122 atoms): 1,021 to 1,274 s each on 16 vCPUs (AMD EPYC, Intel Xeon)."]}